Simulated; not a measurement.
{"formula": "SrYNiO4", "space_group": "I4mm", "property": "magnetic ordering temperature, exchange couplings and magnons", "method": {"name": "r²SCAN linear response, with a classical Monte Carlo", "program": "The DFT code and UppASD 6.0.2"}, "notes": ["These values belong to the calculated collinear order, which may well not be the real one, and another order would have others.", "The spins are turned slightly, with all the electrons free to relax, and the energy is mapped on E = −Σ J e·e over pairs of unit vectors, so a positive J favours parallel spins.", "The response leaves out the U with which the crystal was relaxed.", "The model leaves out anisotropy, which can hold a collinear order against a small gain.", "The Curie–Weiss temperature is much rougher than an ordering temperature, and can have the wrong sign where couplings compete.", "A coupling's neighbours are the number of such pairs that an atom of its first site has, on average.", "The remaining notes are on the crystal's structure and ground state.", "r²SCAN+U can choose the wrong magnetic order, or give one to a crystal that really has none."], "caution": "Some of these results are doubtful; see the notes after them.", "values": {"curie_temperature_K": null, "mean_field_temperature_K": null, "curie_weiss_temperature_K": 667, "model_keeps_the_order": false, "magnon_bandwidth_meV": null, "mean_spins_with_what_they_induce_μB": {"Ni": 1.0}, "chief_couplings": [{"pair": "Ni–Ni", "distance_Å": 3.75, "neighbours": 4, "J_meV": 64.5}, {"pair": "Ni–Ni", "distance_Å": 5.3, "neighbours": 4, "J_meV": -9.0}, {"pair": "Ni–Ni", "distance_Å": 6.6, "neighbours": 8, "J_meV": 0.12}, {"pair": "Ni–Ni", "distance_Å": 7.5, "neighbours": 4, "J_meV": -10.3}, {"pair": "Ni–Ni", "distance_Å": 11.25, "neighbours": 4, "J_meV": -6.4}]}, "structure": {"cell": {"a": 3.75, "c": 12.083}, "sites": [["Sr", "2a", 0, 0, 0], ["Y", "2a", 0, 0, 0.2801], ["Ni", "2a", 0, 0, 0.6404], ["O", "2a", 0, 0, 0.4653], ["O", "2a", 0, 0, 0.8047], ["O", "4b", 0, 0.5, 0.1548]], "relaxed_in": "r²SCAN+U (U = 2.4 eV on Ni)", "starting_structure": "a guess, made by putting other elements into another crystal's structure, and relaxing or resizing it with learned potentials"}, "ground_state": {"method": "r²SCAN+U", "program": "dft", "energy_above_hull_meV_per_atom": 51, "magnetic_order": "ferromagnetic", "kind_of_order_is_decided_in_this_method": false}, "notes_on_the_results": {"notes": ["An oxide or a halide without a gap is often a false metal, whose couplings can be far from the real crystal's.", "In this calculation it is a metal.", "All of one atom's couplings add up to: Ni +173 meV. The model fades them out between 12 and 24 Å, and each sum is of the faded ones, though the chief couplings are given whole.", "Cooled in UppASD, the model ends in a spiral or canted state, 3.9 meV per spin below this order. That gain is 4.4% of the cooled state's energy. In that state the Ni–Ni pairs at 3.75 Å that are parallel in this order have a mean cosine of +0.79, and the Ni–Ni pairs at 11.25 Å that are parallel in this order have a mean cosine of −0.40.", "In a classical Monte Carlo (UppASD) the cooled state orders at 116 K, against 697 K in mean field. Since that state isn't the collinear order that was calculated, neither of its temperatures is given as a value. Couplings from small turns may not hold so far from the calculated order, so they suggest only that turning some spins would lower it. In one direction its order has next to no stiffness, since its layers or chains are hardly coupled or since couplings cancel, and a lone layer or chain of such spins never quite orders. So the Monte Carlo's figure is only an estimate: the temperature at which the order spreads across the finite sample that was simulated, or across one of its layers. Whether and where the real crystal orders would depend on its anisotropy and on quantum fluctuations, which are left out.", "The response is on a k-mesh of 1,125 points, with a smearing of 0.1 eV.", "A metal's distant couplings converge slowly. In our test on 142 metals of up to 16 atoms, by the force theorem, a k-mesh 1.5 times as fine, with the couplings faded out by 36 Å, changed the mean-field temperature by a median 1%. It changed those stiffnesses and magnon speeds that we would give as values by a median 3%, and one in ten by over 14%, and it reversed the order's stability against small turns in 9 of the metals.", "The remaining notes are on the crystal's structure and ground state.", "The magnetic order is undecided, since the lowest states are too close to rank with confidence.", "The Ni ions lie on a symmetry axis and, by a rough count from the net moment, may have their d level partly filled, and no run started from a Jahn–Teller distortion that alternates from ion to ion. So r²SCAN+U could have missed a gap that needs such a distortion, or an order of the orbitals or charges.", "The crystal comes out as a metal with its U, which suits insulators: a U favours moments, and an order of charges or orbitals that would open a gap can be missed."]}, "run_times": {"this_property": ["r²SCAN single point (7 atoms, 200 k-points, spin-polarised, light settings): 13 s on 4 vCPUs (Intel Xeon).", "r²SCAN single point with exchange couplings (7 atoms, 1,125 k-points, spin-polarised): 8.0 min on 4 vCPUs (Intel Xeon).", "UppASD, classical Heisenberg Monte Carlo temperature scan with the model's ground state (1 spin and 333 couplings per cell, supercells of some thousands of spins): 20 min on 2 vCPUs (Intel Xeon).", "UppASD, classical Heisenberg Monte Carlo temperature scan with the model's ground state, repeated with runs 16 times as long (1 spin and 333 couplings per cell, supercells of some thousands of spins): 29 min on 16 vCPUs (AMD EPYC).", "Together these used 9.0 vCPU-hours."]}}